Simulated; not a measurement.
{"property": "binding of a point defect to a dislocation", "host": "SiC", "host_structure": "4H", "dislocation": "basal 90° Shockley partial", "burgers_vector": "1/3⟨1-100⟩, 1.78 Å long", "line": "⟨11-20⟩", "glide_plane": "(0001)", "core": "C core", "form": "glide set, with the single-period reconstruction, which in r²SCAN lies 0.08 eV/Å above the lowest form found", "defect": "P in place of C", "series": ["Substitutes for C, and its vacancy, at the basal 90° Shockley partial (C core; single period) in 4H-SiC, by defect", "P in place of C at the dislocations of 4H-SiC, by dislocation"], "definition": "The defect's energy in the perfect crystal less that at its best place found at the core, each over the same cell without it, so that a positive value means attraction. The defect is defined by the atoms added and removed, and may take any shape. The main value has the Fermi level at the middle of each method's own gap, and on each side the charge that HSE06 makes stable there, among those found. The cores' own bands keep their filling.", "cell": "A periodic cell of 896 atoms, 12.3 Å long along the line, has two straight dislocations of opposite sign, joined by a ribbon of single Shockley stacking fault. Each lies 19 Å from the nearest other, and the cell was strained to cancel its mean stress, except along the line. The two cores are chemically unlike. One dislocation takes the defect.", "method": "Plane-wave PAW DFT in our DFT code, at 0 K, with no vibrations or spin–orbit coupling. Every run has a cutoff of 330 eV (the middle of its fade, and below the program's default for many elements) and Gaussian smearing of 0.01 eV. r²SCAN relaxed the structures, at its own lattice. The values in HSE06 and a dielectric-dependent r²SCAN hybrid (15.1% exact exchange, which is 1/ε∞ in r²SCAN) are single points on those. Each supercell's energy follows our DFT code's search for lower electronic states, magnetic ones included. The reference is a perfect supercell of 896 atoms with the same length along the line. Forces are under 0.02 eV/Å, at the k-point (¼, ¼, ¼). Charged cells have Kumagai and Oba's correction, with r²SCAN's static permittivity (a mean of 10.0), and the two cells are aligned by the potential at the atoms farthest from the cores. A charge counts only where our own test finds its carriers bound to the defect, and not spread through the cell or along a core. A carrier that only a hybrid's own relaxation would trap is missed.", "search": "At the core the learned potential PET-MAD made 57 relaxations, from unlike sites and from random leaps. At each charge of the main search another learned potential relaxed 35 starts. DFT relaxed 19 structures: the lowest of those and some sites picked for their strain or bonding, and at other charges its own lowest and some with a bond opened. The perfect crystal was searched likewise, with 5 in DFT.", "known_errors": "This kind of calculation missed its small check against measurements. In Si, r²SCAN binds neutral O 44% and neutral B 90% more strongly than measured, and neutral Au 53% more weakly, though measurements average over sites. A weaker check of sites, mostly against images of nitride alloys, passed with 9 of 10: in eight cases in GaN, AlN and diamond (four from one experiment) r²SCAN puts the solute on the observed side of the core, as its size alone would, and in GaN it picks the dislocation that gathers more Al, but not the one that gathers more Mg. Binding energies in other hosts, and the charge levels, are unchecked. In 15 repeats, a cell with 1.8 times the atoms changed r²SCAN's binding by 0.025 eV (3%) on average, and by up to 0.08 eV (20%) for a charged dopant in GaAs. In 5, a longer line changed it by 0.016 eV (1%) on average. In 29 random cases, two searches from different seeds, one twice as wide and neither with exchanges of atoms, gave main values within 0.05 eV in 25. For a vacancy and an interstitial in SiC they differed by 0.6 and 0.7 eV (19 and 66%). In 6 cases the energy at some charge differed by over 0.1 eV, so the other charges and the levels are less sure. On 67 bindings in 14 semiconductors, r²SCAN in VASP differed by 0.024 eV (2%) on average, and at most by 0.18 eV (43%), for Cu in InP. That leaves out five in which VASP ended in another spin state, and those in which it gave no value. In 58 tests of r²SCAN, PBEsol and RPBE on small cells, these settings gave forces within 0.5% of those at 600 eV with the default cores.", "doubts": ["Some of these results are doubtful; see the notes after them."], "charge": {"at_the_core": 1, "in_the_perfect_crystal": 1}, "binding_energy_eV": {"r²SCAN": 1.76, "HSE06": 1.74, "dielectric-dependent r²SCAN hybrid": 1.79}, "agreement": "All find attraction. They span 0.05 eV, or 3% of their mean size.", "by_charge": {"+1": {"r²SCAN at the core": "1 C + 3 Si at 1.85–2.30 Å, 0.0 μB", "r²SCAN in the perfect crystal": "4 Si at 2.15 Å, 0.0 μB", "binding_eV": {"r²SCAN": 1.76, "HSE06": 1.74}}, "0": {"r²SCAN at the core": "1 C + 3 Si at 2.00–2.23 Å, 1.0 μB", "r²SCAN in the perfect crystal": "leaves electrons in a band"}, "−1": {"r²SCAN at the core": "2 C + 3 Si at 1.97–2.45 Å, 0.0 μB", "r²SCAN in the perfect crystal": "leaves electrons in a band"}, "−3": {"r²SCAN at the core": "changes the other dislocation's bonds, probably by passing carriers to it", "r²SCAN in the perfect crystal": "not calculated"}}, "charge_levels": {"about": "Transitions between the charges that count, in eV above the perfect crystal's valence edge, so with no shallow, hydrogen-like ones. HSE06 has only the charges that r²SCAN makes stable, or nearly so, in or near its gap, at the core or in the crystal. The core's are given only within the window in which the clean core stays neutral, as judged by the clean array's bands and by opening a bond to trap two carriers.", "r²SCAN": {"crystal's_gap": 2.61, "in_the_perfect_crystal": "none found", "window": [0.51, 2.07], "at_the_core": {"+1/−1": 1.76}, "binding_eV_with_the_Fermi_level_at_the_window's_ends": [1.76, 2.38]}, "HSE06": {"crystal's_gap": 3.14, "in_the_perfect_crystal": "none found", "window": [0.51, 2.61], "at_the_core": {"+1/−1": 2.3}, "binding_eV_with_the_Fermi_level_at_the_window's_ends": [1.74, 2.36]}}, "by_place": {"about": "r²SCAN's binding at each unlike place that it relaxed, with the charge +1 there and in the perfect crystal. The crystal has hexagonal and cubic sites, and the reference is the lower, so a place of the other sort includes their difference.", "columns": ["x from the core's middle (Å)", "y", "the clean site's volume (% over the crystal's)", "nearest atoms", "binding (eV)"], "rows": [[-0.6, 0.0, -6.0, "1 C + 3 Si at 1.85–2.30 Å", 1.76], [-0.7, -0.1, -6.0, "1 C + 3 Si at 1.84–2.26 Å", 1.4], [0.7, -0.1, -7.6, "1 C + 3 Si at 1.84–2.25 Å", 1.34], [-1.4, 2.5, 6.0, "4 Si at 2.16–2.21 Å", 0.9], [5.7, 10.2, 0.0, "4 Si at 2.15–2.16 Å", 0.15, "between the dislocations"]]}, "structures_in_r²SCAN": {"about": "Of the main states. Atoms are given in Å from the guest, with z along the line, and at the core y normal to (0001). The crystal's nearest neighbours are 1.89 Å apart. A Löwdin charge depends on its basis, and suits only a comparison of the two places.", "clean_core": {"period_ang": 3.08, "in_6.16_ang_of_line": {"rings_of_3_4_5_or_7_atoms": {"5": 2, "7": 6}, "atoms_without_their_four_usual_neighbours": {"C bonded to 1 C and 3 Si": 4}}, "shortest_and_longest_bonds_ang": {"Si–C": [1.82, 1.99], "C–C": [1.72, 1.72]}, "least_and_greatest_bond_angle_deg": [96, 134]}, "at_the_core": {"ang_from_the_core's_middle": 0.7, "side": "level with its middle", "clean_site's_Voronoi_volume_percent_over_the_crystal's": -6.0, "clean_site's_neighbours": {"C": 1, "Si": 3}, "electron's_potential_energy_at_the_clean_site_over_the_far_atoms'_eV": -0.67, "nearest_atoms": "1 C + 3 Si at 1.85–2.30 Å", "ang_off_its_site": 0.23, "host_atoms_that_moved_over_0.3_bonds": 2, "Lowdin_charge_e": 0.19, "moment_added_to_the_cell_muB": 0.0, "charge_correction_eV": 0.06, "atoms": ["P 0.00 0.00 0.00", "C 1.70 -0.11 -0.73", "Si -1.08 0.78 -1.65", "Si -0.58 -2.10 0.31", "Si -1.12 0.81 1.84", "Si 2.61 0.66 0.69", "C 1.16 -2.61 0.49", "Si 1.92 -1.97 -1.05", "C -0.82 2.63 -1.32", "C -0.17 -0.08 -3.16", "C -1.46 -2.52 -1.26", "C -2.88 0.12 -1.39", "C 2.05 2.53 0.45", "C -0.38 0.06 3.29", "C -0.86 2.65 1.81", "C -2.90 0.12 1.72"]}, "in_the_perfect_crystal": {"nearest_atoms": "4 Si at 2.15 Å", "ang_off_its_site": 0.03, "host_atoms_that_moved_over_0.3_bonds": 0, "Lowdin_charge_e": -0.11, "moment_added_to_the_cell_muB": 0.0, "charge_correction_eV": 0.07, "atoms": ["P 0.00 0.00 0.00", "Si -1.01 0.74 1.74", "Si -1.01 0.74 -1.74", "Si 2.02 0.74 0.00", "Si 0.00 -2.15 0.00", "C 0.91 -2.54 1.57", "C 0.91 -2.54 -1.57", "C -1.81 -2.54 0.00", "C 0.00 0.02 3.12", "C 0.00 0.02 -3.12", "C 2.71 0.02 1.57", "C 2.71 0.02 -1.57", "C -2.72 0.03 -1.56", "C -2.72 0.03 1.56", "C 1.81 2.59 0.00", "C -0.91 2.59 1.57", "C -0.91 2.59 -1.57", "Si 0.00 3.18 0.00"]}}, "notes_on_the_results": {"doubts": ["With the guest replaced by C again, the dislocation relaxed up to 0.37 eV below the clean cell in r²SCAN. In every method such a fall is taken off the binding of each state whose core has changed in that way, which for the main one is 0.37 eV in r²SCAN, 0.39 eV in HSE06 and 0.39 eV in the dielectric-dependent r²SCAN hybrid. A state that is only about halfway there is unsure by the whole fall, and a level includes any difference between its two charges' falls.", "Atoms over two bonds from the defect moved by up to 0.8 Å, so the core has shifted or been rebuilt, and the value holds for one defect in each 12 Å of line."]}, "run_times": ["r²SCAN relaxation of the host alone in the dipole's cell, with a search for lower electronic states, in our DFT code (896 atoms): 529 s on 32 vCPUs (AMD EPYC).", "a search of a defect's sites and shapes, with the learned potential PET-MAD, 2 runs (896 atoms): 209 to 244 s each on 16 vCPUs (AMD EPYC, Intel Xeon).", "r²SCAN relaxation of the defect in the dipole's cell, with a search for lower electronic states, in our DFT code, 19 runs (896 atoms): 31 to 130 s each on one H100.", "relaxations with a learned potential, and not DFT, 7 runs (896 atoms): 5 to 24 s each on one shared H100.", "r²SCAN relaxation of the host after the guest has left, in the dipole's cell, with a search for lower electronic states, in our DFT code, 6 runs (896 atoms): 33 to 37 s each on one H100.", "HSE06 single point of the defect in the dipole's cell, with a search for lower electronic states, in our DFT code, 2 runs (896 atoms): 60 to 63 s each on one H100.", "HSE06 single point of the host alone in the dipole's cell, with a search for lower electronic states, in our DFT code (896 atoms): 61 s on one H200.", "HSE06 single point of the host after the guest has left, in the dipole's cell, with a search for lower electronic states, in our DFT code (896 atoms): 60 s on one H100.", "r²SCAN relaxation of carriers that the clean core traps, in the dipole's cell, with a search for lower electronic states, in our DFT code, 2 runs (896 atoms): 3,020 to 3,118 s each on 32 vCPUs (AMD EPYC).", "dielectric-dependent r²SCAN hybrid single point of the defect in the dipole's cell, with a search for lower electronic states, in our DFT code (896 atoms): 86 s on one H100.", "dielectric-dependent r²SCAN hybrid single point of the host alone in the dipole's cell, with a search for lower electronic states, in our DFT code (896 atoms): 83 s on one H100.", "dielectric-dependent r²SCAN hybrid single point of the host after the guest has left, in the dipole's cell, with a search for lower electronic states, in our DFT code (896 atoms): 84 s on one H100.", "r²SCAN relaxation of the host alone in the perfect supercell, with a search for lower electronic states, in our DFT code (896 atoms): 455 s on 32 vCPUs (AMD EPYC).", "r²SCAN relaxation of the defect in the perfect supercell, with a search for lower electronic states, in our DFT code, 5 runs (896 atoms): 31 to 65 s each on one H100.", "HSE06 single point of the defect in the perfect supercell, with a search for lower electronic states, in our DFT code (896 atoms): 61 s on one H100.", "HSE06 single point of the host alone in the perfect supercell, with a search for lower electronic states, in our DFT code (896 atoms): 61 s on one H200.", "dielectric-dependent r²SCAN hybrid single point of the defect in the perfect supercell, with a search for lower electronic states, in our DFT code (896 atoms): 86 s on one H100.", "dielectric-dependent r²SCAN hybrid single point of the host alone in the perfect supercell, with a search for lower electronic states, in our DFT code (896 atoms): 88 s on one H100."]}